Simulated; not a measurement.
{"property": "core-level binding energies and their shifts (XPS)", "surface": "bare RuAl(110)", "species": "WF6 (tungsten hexafluoride), adsorbed whole. Its W is bonded to 1 Ru of the surface; 4 of its F are each bonded to 1 Al of the surface; 1 of its F is bonded to 1 Ru of the surface.", "structure_from": "r²SCAN+rVV10 in our DFT code relaxed it, after a search with a learned potential. It's the lowest structure found in which the adsorbate stays whole, but the search also met a lower product of a reaction. In that functional it lies at -1.91 eV from the clean slab and the free adsorbate.", "series": ["Core levels after adsorption of compounds of W on bare RuAl(110), changing the ligands", "Core levels after adsorption of the compounds MF6 on bare RuAl(110), changing the central atom M", "Core levels after adsorption of WF6 on bare silicides and aluminides, changing the compound"], "slab": "The slab was cut from the bulk crystal, with 4 atomic layers. The lowest 2 are held at the bulk's places. Here its cell has 32 Ru, 32 Al, W and 6 F in all, on 1.00 nm², which makes 1.00 of the added species per nm².", "definition": "A binding energy is the energy that takes one electron out of that atom's core shell, with the other electrons relaxed and the nuclei held, as in the main line of an X-ray photoelectron spectrum (XPS). It counts from the Fermi level. For a shift from a gas, the clean face's work function is added. A shift is this line less the other, so that a positive one is a higher binding energy. Its initial-state part is the change in the depth of the shell's Kohn–Sham level without a hole, and its final-state part is the rest, which is negative where the hole is better screened. Satellites, multiplets and vibrations are left out.", "method": "Plane-wave PAW DFT in VASP 6.6.1, in r²SCAN, RPBE and PBEsol, all on that one structure, with a cutoff of 450 eV, real-space projectors, Gaussian smearing of 0.15 eV, a Γ-centred 3×3 mesh, and the Coulomb kernel cut off across the vacuum. The PAW files are Ru, Al_GW, W_sv_GW and F. Each energy is the difference of two self-consistent total energies, with and without the hole (ΔSCF). The hole is spherical and has no spin, and the rest of the core is frozen. The runs have no spin. The electron goes to the Fermi level. Our own classical correction, for a charge and its mirror image with the calculated dipole, takes out the repulsion of the hole's periodic images. Charges are Bader's, from critic2, and count the hole's own. They're only a rough guide to a shift, since a hole makes its atom's basin swell, and the border between two atoms of one element moves easily. So a species' gain of Bader electrons overstates what the hole draws from the slab, most of all where its atom is bonded to the surface. A bond here is a distance within about 0.4 Å of the sum of two covalent radii.", "scale": "The calculation gives only differences, so each functional is made to match one measured line of each element, which no shift depends on: W 4f7/2 at 31.4 eV from the Fermi level in tungsten (as given by the X-Ray Data Booklet); F 1s at 694.31 eV in HF gas (as given by Beach, 1985); Ru 3d5/2 at 280 eV from the Fermi level in ruthenium (as given by the X-Ray Data Booklet); Al 2p3/2 at 72.7 eV from the Fermi level in aluminium (as given by Preobrajenski et al., 2021).", "known_errors": "Our lab check was on faces of metals, clean and with atoms or small molecules. r²SCAN missed 19 measured shifts of the substrate's own top atoms by 0.07 eV on average, or 20% of their mean size (RPBE by 0.06 eV and PBEsol by 0.06 eV), and by 0.1 at most, and had the right sign in 15 of the 15 of 0.2 eV or more. It missed 34 binding energies by 0.20 eV on average, or 0.05% (RPBE by 0.26 eV and PBEsol by 0.27 eV), and by 0.7 at most. In a change of those from one species or surface to another it missed by 0.29 eV, or 23% of the changes' mean size. That met our own marks. It had no case like this one, with such a species on this sort of substrate, so these values' errors may be larger. A transition metal's own line in a compound is less sure: r²SCAN missed 6 measured shifts of Ti, Cr, Fe and Co between gases by 0.45 eV on average, or 18% (HSE06 by 0.30 eV). The scale of W, Ru and Al is set in a metallic crystal, and carries over to other materials less well. On such scales r²SCAN's binding energies of gases were off from measurements by -0.1 to +0.1 eV for Sn, -1.2 to -0.3 eV for Ti, -1.1 to -0.3 eV for Cr, +0.3 to +0.4 eV for Fe and +0.2 to +0.9 eV for Co (at most 0.3%), and no other element was tested. A distance between such a line and another element's has that error too, and shifts between like compounds should be surer. On the molecules by which we chose the PAW files, r²SCAN's shifts differed on average from those of all-electron PySCF, whose whole core relaxes, by 0.07 eV for W (1%; 4 molecules; 0.03 eV in the final-state part alone), 0.03 eV for F (3%; 8 molecules; 0.01 eV in the final-state part alone), 0.34 eV for Ru (5%; 3 molecules; 0.07 eV in the final-state part alone) and 0.15 eV for Al (6%; 6 molecules; 0.09 eV in the final-state part alone). In tests on Al, Cu or Ru, a line moved by 0.02 eV on average and 0.07 at most with the holes twice as far apart, at the same coverage (6 holes, in PBEsol); by 0.01 eV on average and 0.02 at most with a finer k-mesh (6 holes, in PBEsol); by 0.04 eV on average and 0.14 at most with a cutoff of 600 eV and exact projectors (6 holes, in r²SCAN). At the top of a tall species the holes' distance moved one by 0.11 eV. No thicker slab of a metal was tested. No shift of a surface species from a free molecule was checked against measurements, and such a one also has the error of the face's vacuum level. The lines are for this coverage, and include the field of the species in the other cells. In three PBEsol tests outside metals, a quarter of the coverage moved a line by 0.14 to 0.37 eV, or 14 to 27% of the species' change to the vacuum level. A line also depends on its structure: bonds 0.02 Å shorter moved one molecule's Hf 4f by 0.22 eV.", "doubts_on_the_structure": ["It counts as whole, but has 2 W–F bonds stretched by over 18%, and so has gone part of the way to a reaction."], "substrate": {"about": "Its own lines are of a hole in a supercell of 128 atoms of the bulk crystal, at the slab's calculated lattice. The scales' crystals have lattices of their own, so even a pure metal's line can differ a little from the one that sets its scale.", "binding_energy_eV": {"Ru 3d5/2": {"r²SCAN": 278.67, "RPBE": 278.71, "PBEsol": 278.68}, "Al 2p3/2": {"r²SCAN": 71.62, "RPBE": 71.71, "PBEsol": 71.67}}, "clean_face's_work_function_eV": {"r²SCAN": 4.75, "RPBE": 4.58, "PBEsol": 4.8}, "work_function_with_the_species_in_r²SCAN_eV": 5.66}, "lines": [{"line": "W 4f7/2", "atom": "W1", "which_is": "W in WF6, bonded to 6 F, and to Ru of the surface", "atoms_like_it_with_itself": 1, "bond_lengths_ang": {"F": [1.89, 1.93, 2.05, 2.05, 2.17, 2.18], "surface Ru": [2.33]}, "height_over_the_clean_face's_outermost_heavy_atom_ang": 1.9, "binding_energy_eV": {"r²SCAN": 34.01, "RPBE": 33.88, "PBEsol": 33.85}, "shifts": [{"from": "free WF6's W bonded to 6 F", "eV": {"r²SCAN": -7.12, "RPBE": -6.71, "PBEsol": -6.53}, "initial-state_part_in_r²SCAN_eV": -2.89, "final-state_part_in_r²SCAN_eV": -4.23}], "in_r²SCAN": {"bader_charge_without_and_with_the_hole_e": [2.42, 2.04], "species'_gain_of_bader_electrons_with_the_hole": 1.18, "correction_for_the_hole's_images_already_included_eV": 0.0}}, {"line": "F 1s", "atom": "F2", "which_is": "F in WF6, bonded to W, and to Al of the surface", "atoms_like_it_with_itself": 2, "bond_lengths_ang": {"W": [2.18], "surface Al": [1.86]}, "height_over_the_clean_face's_outermost_heavy_atom_ang": 1.9, "binding_energy_eV": {"r²SCAN": 684.55, "RPBE": 684.49, "PBEsol": 684.6}, "shifts": [{"from": "free WF6's F bonded to W", "eV": {"r²SCAN": -4.1, "RPBE": -4.07, "PBEsol": -3.94}, "initial-state_part_in_r²SCAN_eV": -1.51, "final-state_part_in_r²SCAN_eV": -2.59}], "in_r²SCAN": {"bader_charge_without_and_with_the_hole_e": [-0.81, -0.1], "species'_gain_of_bader_electrons_with_the_hole": 0.48, "correction_for_the_hole's_images_already_included_eV": -0.01}}, {"line": "F 1s", "atom": "F3", "which_is": "F in WF6, bonded to W, and to Al of the surface", "atoms_like_it_with_itself": 2, "bond_lengths_ang": {"W": [2.05], "surface Al": [1.89]}, "height_over_the_clean_face's_outermost_heavy_atom_ang": 2.0, "binding_energy_eV": {"r²SCAN": 685.05, "RPBE": 684.99, "PBEsol": 685.11}, "shifts": [{"from": "free WF6's F bonded to W", "eV": {"r²SCAN": -3.6, "RPBE": -3.56, "PBEsol": -3.44}, "initial-state_part_in_r²SCAN_eV": -1.05, "final-state_part_in_r²SCAN_eV": -2.55}], "in_r²SCAN": {"bader_charge_without_and_with_the_hole_e": [-0.79, -0.08], "species'_gain_of_bader_electrons_with_the_hole": 0.56, "correction_for_the_hole's_images_already_included_eV": -0.01}}, {"line": "F 1s", "atom": "F4", "which_is": "F in WF6, bonded to W, and to Ru of the surface", "atoms_like_it_with_itself": 1, "bond_lengths_ang": {"W": [1.93], "surface Ru": [2.28]}, "height_over_the_clean_face's_outermost_heavy_atom_ang": 2.3, "binding_energy_eV": {"r²SCAN": 684.55, "RPBE": 684.53, "PBEsol": 684.66}, "shifts": [{"from": "free WF6's F bonded to W", "eV": {"r²SCAN": -4.1, "RPBE": -4.02, "PBEsol": -3.89}, "initial-state_part_in_r²SCAN_eV": -1.16, "final-state_part_in_r²SCAN_eV": -2.94}], "in_r²SCAN": {"bader_charge_without_and_with_the_hole_e": [-0.63, -0.01], "species'_gain_of_bader_electrons_with_the_hole": 0.66, "correction_for_the_hole's_images_already_included_eV": -0.02}}, {"line": "F 1s", "atom": "F5", "which_is": "F in WF6, bonded to W", "atoms_like_it_with_itself": 1, "bond_lengths_ang": {"W": [1.89]}, "height_over_the_clean_face's_outermost_heavy_atom_ang": 3.7, "binding_energy_eV": {"r²SCAN": 683.56, "RPBE": 683.66, "PBEsol": 683.72}, "shifts": [{"from": "free WF6's F bonded to W", "eV": {"r²SCAN": -5.09, "RPBE": -4.9, "PBEsol": -4.82}, "initial-state_part_in_r²SCAN_eV": -2.36, "final-state_part_in_r²SCAN_eV": -2.73}], "in_r²SCAN": {"bader_charge_without_and_with_the_hole_e": [-0.6, 0.03], "species'_gain_of_bader_electrons_with_the_hole": 0.84, "correction_for_the_hole's_images_already_included_eV": -0.11}}, {"line": "Ru 3d5/2", "atom": "Ru6", "which_is": "surface Ru bonded to 6 Al and 4 Ru, and to W of the species", "atoms_like_it_with_itself": 1, "bond_lengths_ang": {"Al": [2.43, 2.48, 2.63, 2.63, 2.74, 2.74], "Ru": [2.65, 2.66, 2.93, 3.03], "species W": [2.33]}, "height_over_the_clean_face's_outermost_heavy_atom_ang": -0.4, "binding_energy_eV": {"r²SCAN": 279.17, "RPBE": 279.17, "PBEsol": 279.13}, "shifts": [{"from": "the substrate's own line", "eV": {"r²SCAN": 0.5, "RPBE": 0.46, "PBEsol": 0.45}, "initial-state_part_in_r²SCAN_eV": 0.38, "final-state_part_in_r²SCAN_eV": 0.12}], "in_r²SCAN": {"bader_charge_without_and_with_the_hole_e": [-1.64, -1.62], "correction_for_the_hole's_images_already_included_eV": 0.0}}, {"line": "Al 2p3/2", "atom": "Al7", "which_is": "surface Al bonded to 6 Ru and 2 Al, and to F of the species", "atoms_like_it_with_itself": 2, "bond_lengths_ang": {"Ru": [2.52, 2.59, 2.61, 2.63, 2.64, 2.74], "Al": [2.9, 3.01], "species F": [1.89]}, "height_over_the_clean_face's_outermost_heavy_atom_ang": 0.1, "binding_energy_eV": {"r²SCAN": 72.42, "RPBE": 72.48, "PBEsol": 72.44}, "shifts": [{"from": "the substrate's own line", "eV": {"r²SCAN": 0.8, "RPBE": 0.78, "PBEsol": 0.77}, "initial-state_part_in_r²SCAN_eV": 0.85, "final-state_part_in_r²SCAN_eV": -0.05}], "in_r²SCAN": {"bader_charge_without_and_with_the_hole_e": [1.96, 0.7], "correction_for_the_hole's_images_already_included_eV": 0.0}}, {"line": "Ru 3d5/2", "atom": "Ru8", "which_is": "surface Ru bonded to 6 Al and 4 Ru, and to F of the species", "atoms_like_it_with_itself": 1, "bond_lengths_ang": {"Al": [2.56, 2.56, 2.6, 2.62, 2.63, 2.63], "Ru": [2.93, 2.99, 3.0, 3.03], "species F": [2.28]}, "height_over_the_clean_face's_outermost_heavy_atom_ang": 0.0, "binding_energy_eV": {"r²SCAN": 278.63, "RPBE": 278.67, "PBEsol": 278.67}, "shifts": [{"from": "the substrate's own line", "eV": {"r²SCAN": -0.04, "RPBE": -0.04, "PBEsol": -0.02}, "initial-state_part_in_r²SCAN_eV": 0.05, "final-state_part_in_r²SCAN_eV": -0.09}], "in_r²SCAN": {"bader_charge_without_and_with_the_hole_e": [-1.57, -1.42], "correction_for_the_hole's_images_already_included_eV": 0.0}}, {"line": "Al 2p3/2", "atom": "Al9", "which_is": "surface Al bonded to 6 Ru and Al, and to F of the species", "atoms_like_it_with_itself": 2, "bond_lengths_ang": {"Ru": [2.55, 2.57, 2.63, 2.65, 2.66, 2.74], "Al": [2.98], "species F": [1.86]}, "height_over_the_clean_face's_outermost_heavy_atom_ang": 0.2, "binding_energy_eV": {"r²SCAN": 72.41, "RPBE": 72.48, "PBEsol": 72.44}, "shifts": [{"from": "the substrate's own line", "eV": {"r²SCAN": 0.8, "RPBE": 0.77, "PBEsol": 0.77}, "initial-state_part_in_r²SCAN_eV": 0.87, "final-state_part_in_r²SCAN_eV": -0.07}], "in_r²SCAN": {"bader_charge_without_and_with_the_hole_e": [1.9, 0.72], "correction_for_the_hole's_images_already_included_eV": 0.0}}], "agreement_of_the_functionals": {"shifts_whose_sign_they_agree_on": 8, "shifts_whose_sign_they_disagree_on": 0, "other_shifts_within_0.1_eV_of_zero_in_one_or_more": 1, "their_mean_span": "0.17 eV, or 6% of the shifts' mean size"}, "clean_face's_top_atoms'_binding_energies_in_r²SCAN_eV": ["Ru bonded to 6 Al and 4 Ru, 0.0 Å deep: 278.53", "Al bonded to 6 Ru and 4 Al, 0.0 Å deep: 71.71", "Al bonded to 8 Ru and 6 Al, 2.1 Å deep: 71.68", "Ru bonded to 8 Al and 6 Ru, 2.1 Å deep: 278.81"], "structure": {"about": "In Å, with z along the outward normal. The atoms with lines are numbered, and the rest of the species and the slab's nearest atoms follow.", "cell_ang": [[11.907, 0.0, 0.0], [-5.954, 8.42, 0.0], [0.0, 0.0, 20.0]], "atoms": ["W1 0.00 0.00 0.00", "F2 -1.72 1.34 -0.01", "F3 0.62 -1.96 0.06", "F4 1.90 0.00 0.36", "F5 -0.59 0.00 1.79", "Ru6 -0.53 0.00 -2.27", "Al7 0.99 -2.22 -1.78", "Ru8 2.38 0.00 -1.88", "Al9 -2.05 2.07 -1.69", "F -1.71 -1.34 -0.01", "F 0.61 1.96 0.06", "Al -2.04 -2.07 -1.69", "Al 0.98 2.23 -1.78", "Al 1.06 0.00 -4.11", "Al -2.16 0.00 -4.13", "Ru 2.46 -4.27 -1.94", "Al 3.88 -2.07 -1.93", "Al 3.89 2.07 -1.93", "Ru -3.54 0.00 -1.99", "Ru -0.58 -4.28 -1.95", "Ru -0.56 -2.12 -3.88", "Al 3.91 0.00 -3.99", "Ru 2.41 -2.12 -4.00", "Ru -0.56 2.11 -3.88", "Ru -0.59 4.28 -1.95", "Ru -3.53 2.12 -4.00", "Al 0.93 -6.34 -1.91", "Ru 2.41 2.11 -4.00", "Al -5.02 4.20 -4.03", "Ru 5.40 0.00 -1.92", "Al -2.05 4.22 -4.04", "Ru 2.46 4.26 -1.95"]}, "run_times": ["the ground state of a slab in VASP, in PBEsol and then RPBE and then r²SCAN (71 atoms): 1,629 s on 16 vCPUs (AMD EPYC).", "a core hole of a slab in VASP, in PBEsol and then RPBE and then r²SCAN, 9 runs (71 atoms): 1,223 to 1,896 s each on 16 vCPUs (AMD EPYC)."]}